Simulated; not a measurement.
{"formula": "KLuW2O8", "space_group": "C2/c", "property": "relaxed structure and ground state", "method": {"name": "r²SCAN+D3", "program": "dft", "in_general": "The crystal is relaxed with density functional theory in a plane-wave PAW code, using r²SCAN+D3, with spin. That is r²SCAN, a meta-GGA functional, with the D3(BJ) correction for dispersion forces. DFT starts from a learned potential's guess (PET-MAD or PET-OMat) where that lies near the starting structure, and from the starting structure too where the guess goes far. A few collinear magnetic orders are tried wherever a moment survives, and the relaxation keeps the starting symmetry unless such an order lowers it. All this is at 0 K, for perfectly ordered crystals, without zero-point energy, spin–orbit coupling or a Hubbard U. D3 adds an attraction between pairs of atoms, whose strength goes by their elements and their numbers of neighbours. It is used with Becke–Johnson damping and without its three-body term. D4 has one, but its pair terms differ too, since they depend on charges and have other fitted numbers. In the binding between layers, chains or molecules, that difference outweighed the triples in about half of 38 crystals that we compared. For some elements the pairs' strength can change abruptly with the number of neighbours, which put steps of up to 75 meV per atom in the energies of their measured crystals as we scaled the cells. Such steps turned up with Cr, Mn, Fe, Co, Ni, Ge, Mo, Tc, Ru, Pd, In, Sn, W, Re, Tl and Pb, though seldom with some of them."}, "notes": ["The dispersion term of r²SCAN+D3 can change abruptly with an atom's number of neighbours. As we scaled measured crystals' cells, this put steps of up to 8 meV per atom in the energies of some with W. We didn't check this crystal or its elements' references for such a step. One could make its cell and energy wrong."], "structure": {"cell": {"a": 10.569, "b": 10.206, "c": 7.459, "beta": 130.73}, "sites": [["K", "4e", 0, 0.2008, 0.25], ["Lu", "4e", 0, 0.7726, 0.25], ["W", "8f", 0.1982, 0.4997, 0.2356], ["O", "8f", 0.0227, 0.3901, 0.9683], ["O", "8f", 0.1237, 0.0836, 0.6875], ["O", "8f", 0.1923, 0.4233, 0.4456], ["O", "8f", 0.2218, 0.1588, 0.1217]], "relaxed_in": "r²SCAN+D3", "starting_structure": "a measured one from the Crystallography Open Database", "before_relaxation": {"space_group": "C2/c", "cell": {"a": 10.591, "b": 10.245, "c": 7.5, "beta": 130.73}, "sites": [["K", "4e", 0, 0.201, 0.25], ["Lu", "4e", 0, 0.7718, 0.25], ["W", "8f", 0.1971, 0.4999, 0.2356], ["O", "8f", 0.0233, 0.3894, 0.9686], ["O", "8f", 0.1266, 0.083, 0.6891], ["O", "8f", 0.1901, 0.4232, 0.4421], ["O", "8f", 0.2212, 0.1588, 0.1218]]}}, "values": {"volume_Å3_per_atom": 12.7, "density_g_per_cm3": 7.73, "formation_energy_eV_per_atom": -2.782, "band_gap_eV": 3.99, "least_direct_gap_eV": 4.0, "magnetic_order": "none"}, "measured": ["Measured at an unlisted temperature: a = 10.591 Å, b = 10.245 Å, c = 7.500 Å and β = 130.73° (Wang et al., Crystal Growth & Design, 2005; COD 4505086). The relaxed volume is 1.1% smaller. In the measured cell, the relaxed fractional coordinates put every atom within 0.03 Å of its measured place."], "notes_on_the_results": {"notes": ["Relaxed KLuW₂O₈: space group C2/c, 24 atoms in the primitive cell, 12.70 Å³ per atom, 7.73 g/cm³", "Neighbours: K has 12 O at 2.75 to 3.34 Å [2 more O at 3.83 Å]. Lu has 8 O (6 at 2.21 to 2.28 and 2 at 2.69 Å). W has 6 O at 1.78 to 2.26 Å [WO₆ octahedron, uneven bonds, angles 73 to 104°]. O1 has 2 W at 1.96 and 2.10 Å, 1 Lu at 2.23 Å and 1 K at 2.98 Å. O2 has 1 W at 1.78 Å, 1 Lu at 2.21 Å and 2 K at 2.87 and 3.34 Å. O3 has 2 W at 1.79 and 2.26 Å (134° apart) and 2 K at 2.75 and 2.77 Å. O4 has 1 W at 1.82 Å, 2 Lu at 2.28 and 2.69 Å and 1 K at 3.09 Å. The shortest W–W distance is 3.27 Å, Lu–W 3.53 Å, K–W 3.62 Å and K–Lu 3.74 Å.", "Formation energy: −2.782 eV per atom, from bcc K (space group Im-3m), hcp Lu (space group P6_3/mmc, ferromagnetic in r²SCAN+D3, unlike the real metal; the moments lower it by about 25 meV per atom), bcc W (space group Im-3m) and O₂ molecules.", "Magnetism: no moments survive from a start with parallel spins.", "Band gap (r²SCAN+D3): 3.99 eV, indirect, from a point near k = (0.22, 0.27, −0.18) to a point near k = (0, 0.44, 0). At their nearest, the two edges' k-points lie 0.19 Å⁻¹ apart. The least direct gap is 4.00 eV, at a point near k = (0, 0.4, 0). Here k is in the reciprocal axes of the conventional cell."]}, "run_times": {"this_calculation": ["r²SCAN+D3 single point (24 atoms, 3×3×3 k-mesh, spin-polarised): 13 s on 4 vCPUs (AMD EPYC).", "r²SCAN+D3 single point (24 atoms, 5×5×5 k-mesh): 12 s on 16 vCPUs (Intel Xeon).", "r²SCAN+D3 relaxation (24 atoms, 3×3×3 k-mesh, 7 steps): 9 s on 16 vCPUs (AMD EPYC).", "r²SCAN+D3 single point with band energies, 2 runs (24 atoms, 3×3×3 k-mesh): 6 s (bands at 25 k-points) and 10 s (bands at 77 k-points) on 16 vCPUs.", "r²SCAN+D3 single point with band energies (24 atoms, 3×3×3 k-mesh, bands at 15 k-points): 11 s on 4 vCPUs (AMD EPYC).", "s-dftd3, D3 dispersion energies at several volumes (24 atoms): 2 s on 4 vCPUs (AMD EPYC).", "Together these used 12 vCPU-minutes."]}}